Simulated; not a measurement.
{"formula": "Sr2Rh2Sn", "space_group": "Fdd2", "property": "orbital make-up of the electronic states", "method": {"name": "r²SCAN, with Löwdin's projections of the states", "program": "our DFT code", "known_error": "In our tests on 61 crystals, our DFT code and VASP agreed within 0.05 eV on a centre and 1 point on a share nine times in ten, but another choice of orbitals often changes a share by 10 to 60% of itself, and typically moves a centre by 0.1 eV, or by 0.3 for an early metal's d and 0.7 for a metal's p."}, "notes": ["Our DFT code projects the states on free atoms' orbitals, made orthogonal by Löwdin's method, and our own script averages over energy, so counts and shares are approximate.", "A shell's centre is the mean energy of the middle 80% of its filled states, over all its element's atoms, and its marks are the means around their 10% and 90% points. Its count includes its share of the bonds, so a formally empty shell has one too.", "Energies are from the Fermi level, and states are counted down to −12 eV, or −17 for Sn 5s and Sn 5p. A shell may have gaps between its marks, so its centre is a mean and needn't be a level. Weight in a distant band can pull a mark far out, and the centre too.", "Densities of states are of both spins, and are converged to about 5%, except beside narrow peaks and in dips. Those at the Fermi level are averaged over about 0.1 eV, so beside a steep edge they take in its tail.", "The rest of the states lies in shells that aren't named, such as most elements' outer s, or in no orbital, as between the atoms. Most metals' empty p shells aren't projected on, so their neighbours' counts and shares take in part of that weight.", "The empty d shell of Sr is projected on for the shares, and not for the counts.", "The d shell of Sr is wide enough to take in part of the neighbours' states, so its weight at the Fermi level can be too high.", "These states are calculated without spin–orbit coupling, which would split Sn 5p."], "structure": {"cell": {"a": 10.614, "b": 15.848, "c": 5.955}, "sites": [["Sr", "16b", 0.0781, 0.201, 0], ["Rh", "16b", 0.0855, 0.1284, 0.4981], ["Sn", "8a", 0, 0, 0.2676]], "relaxed_in": "r²SCAN", "starting_structure": "a calculated one, made by putting other elements into a structure from the Materials Project or the Crystallography Open Database and relaxing it with the learned potential PET-OMat"}, "values": {"filled_shells": {"Rh 4d": {"electrons_per_atom": 8.8, "centre_eV": -1.68, "lower_mark_eV": -3.0, "upper_mark_eV": -0.7}, "Sn 5s": {"electrons_per_atom": 1.5, "centre_eV": -7.76, "lower_mark_eV": -8.3, "upper_mark_eV": -4.3}, "Sn 5p": {"electrons_per_atom": 3.1, "centre_eV": -2.67, "lower_mark_eV": -3.9, "upper_mark_eV": -0.4}}, "states_at_the_fermi_level_per_eV_per_atom": 0.62, "mean_states_per_eV_per_atom_in_ranges_from_the_fermi_level": {"−1.5 to 0 eV": 1.24, "−0.3 to 0 eV": 0.61, "0 to 0.3 eV": 0.65, "0 to 1.5 eV": 0.5}, "shares_at_the_fermi_level_percent": {"Rh 4d": 39, "Sn 5p": 26, "Sr 4d": 21, "Sn 5s": 1, "the rest": 12}, "states_at_the_fermi_level_per_eV_per_atom_of_its_element": {"Sr 4d": 0.33, "Rh 4d": 0.62, "Sn 5s": 0.037, "Sn 5p": 0.82}}, "ground_state": {"method": "r²SCAN", "program": "our DFT code", "energy_above_hull_meV_per_atom": 39, "magnetic_order": "none"}, "notes_on_the_results": {"notes": ["Within 1.5 eV of the Fermi level the density of states, per eV and atom and averaged over about 0.1 eV, is highest (3.47) at the lower end of that range. Within 1.5 eV of the Fermi level it is lowest (0.25) at +1.00 eV.", "The remaining notes are on the crystal's structure and ground state.", "The crystal lies 39 meV per atom above another structure of this formula, one from OQMD in space group C2/c."]}, "run_times": {"this_property": ["Our DFT code, r²SCAN single point with density of states, 2 runs (10 atoms, 7×7×7 k-mesh, 13×13×13 k-mesh for the density of states): 2.6 to 2.8 min each on 16 vCPUs (Intel Xeon).", "Of these, the runs added for the analysis of the shells (methods run: r²SCAN) used 42 vCPU-minutes.", "Of these, the runs added for the analysis of the Fermi level (methods run: r²SCAN) used 45 vCPU-minutes.", "A calculation may also rest on runs that weren't added for it."]}}